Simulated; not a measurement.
{"material": "amorphous Al₈₃Nb₁₇ oxide", "family": "optical oxide films and glasses", "design": {"base": "Al", "second": "Nb", "second_percent": 17, "third": null, "third_percent": 0, "fourth": null, "fourth_percent": 0}, "nominal_atomic_percent": {"Al": 31.09, "Nb": 6.37, "O": 62.55}, "method": "One cell of this glass, which learned potentials quenched from the melt and DFT then relaxed. One cell's values scatter about the glass's. Springs kept the hot anions from pairing. So fast a quench leaves more disorder than a real glass has, and the composition may really crystallise or unmix. VASP then calculated the cells in r²SCAN+rVV10 at one k-point, without spin. A cell counts as relaxed if no force is over 0.15 eV/Å. A learned potential proposes how the ions follow a strain or a field, and directions in which it slides are pinned. That can leave one cell's modulus a fifth too high. The moduli are Voigt's averages, an upper bound. Neighbours are counted within 1.32 times the cation's usual distance to its three nearest anions, and their means are over the cations. The mean bond length averages each kind of bond's median. The formation energy is from the elements' crystals and molecules, whose runs had their own cutoff and k-meshes, with no correction. The electrons' responses are plain r²SCAN's. The spectrum is of independent electrons on a finer mesh, with the empty bands raised by HSE06's shift. Tauc's line is fitted where α is 30,000 to 200,000 per cm, and no gap is given where it ends well below the cells' lowest transitions. The index is at 633 nm, from ε∞ in a finite field, with that spectrum's dispersion.", "check_against_measurements": {"summary": "Against measurements on dense films and bulk glasses of oxides and oxynitrides, this method's mean error, and its root-mean-square error in a change, were: density 1% low and 5% (45 cases); Young's modulus 18% low and 21% (29 cases); index 1% high and 3% (34 cases); dielectric constant κ 3% low and 37% (76 cases); Tauc gap 13% low and 23% (31 cases, and 1 with no value). Over amorphous materials of all sorts, they were 1% high and 2% for 50 bond lengths, and 1% high and 13% for 53 coordination numbers. No formation energy or thermal conductivity was compared.", "properties": {"density": {"bar": "met", "least_change_taken_as_resolved": "12%"}, "Young's modulus": {"bar": "missed, with an error in a change of 21% (23% among films), against a bar of 11% and 64% for predicting no change", "least_change_taken_as_resolved": "26%"}, "refractive index": {"bar": "missed, with an error in a change of 4.1% among films, against a bar of 3.5% and 19% for predicting no change", "least_change_taken_as_resolved": "7%"}, "dielectric constant κ": {"bar": "missed, with an error in a change of 37% (45% among films), against a bar of 15% and 90% for predicting no change", "least_change_taken_as_resolved": "57%"}, "Tauc gap": {"bar": "missed, with an error in a change of 23%, against a bar of 9% and 39% for predicting no change", "least_change_taken_as_resolved": "26%"}, "mean bond length": {"bar": "missed, with an error in a change of 2.7% among films, against a bar of 2% and 22% for predicting no change", "least_change_taken_as_resolved": "4%"}, "mean coordination number": {"bar": "missed, with an error in a change of 13% (15% among films), against a bar of 10% and 69% for predicting no change", "least_change_taken_as_resolved": "17%"}}}, "atoms_in_the_cell": {"Al": 31, "Nb": 7, "O": 64}, "density_g_per_cm3": 3.531, "youngs_modulus_gpa": 141.635, "mean_coordination": 4.842, "mean_bond_length_angstrom": 1.86, "formation_energy_ev_per_atom": -3.139, "static_dielectric_constant": 9.936, "refractive_index": 1.794, "tauc_gap_ev": 4.66, "bulk_modulus_gpa": 105.791, "shear_modulus_gpa": 55.462, "electronic_dielectric_constant": 3.133, "hse06_gap_between_levels_at_gamma_ev": 4.295, "failures": [], "structure_from_the_learned_potential": {"cubic_cell_side_angstrom": 10.593, "positions_angstrom": {"Al": [[3.164, 0.389, 2.084], [2.883, 6.186, 0.162], [9.306, 6.348, 5.419], [2.729, 4.544, 7.182], [5.376, 10.202, 0.806], [9.587, 1.055, 7.126], [9.112, 5.797, 8.462], [7.324, 5.853, 3.521], [1.01, 10.34, 4.117], [9.893, 8.052, 2.866], [2.498, 9.121, 10.387], [8.062, 3.339, 5.174], [7.231, 3.187, 7.971], [7.333, 0.265, 8.896], [3.491, 7.648, 7.765], [5.876, 1.41, 3.417], [10.555, 7.32, 0.18], [1.683, 4.997, 4.279], [7.194, 3.227, 2.032], [0.029, 0.003, 10.008], [2.147, 7.877, 2.567], [9.466, 8.52, 7.894], [0.511, 4.541, 9.732], [5.482, 2.35, 10.116], [7.708, 4.874, 10.58], [6.351, 9.091, 7.149], [5.202, 1.73, 6.838], [5.46, 7.238, 9.473], [2.3, 2.475, 9.906], [3.6, 3.435, 1.902], [0.275, 3.38, 6.767]], "Nb": [[2.002, 0.208, 7.544], [1.599, 7.656, 5.663], [0.414, 2.518, 2.206], [7.084, 7.807, 1.173], [8.078, 9.516, 4.671], [4.897, 3.81, 4.681], [8.633, 0.511, 1.534]], "O": [[5.605, 2.647, 8.411], [2.454, 2.0, 2.183], [7.074, 9.676, 1.46], [2.723, 9.101, 8.615], [7.767, 9.207, 8.238], [2.939, 7.789, 0.966], [0.376, 8.198, 6.894], [0.403, 6.046, 5.171], [3.495, 1.187, 7.393], [8.959, 7.681, 1.236], [0.723, 9.013, 10.511], [0.676, 4.105, 3.086], [9.186, 9.749, 2.898], [6.015, 0.644, 10.089], [2.175, 3.82, 8.718], [1.567, 10.525, 5.768], [6.067, 0.22, 7.34], [1.222, 6.112, 10.19], [5.526, 8.537, 0.053], [3.256, 4.146, 3.785], [4.952, 1.793, 4.998], [4.855, 0.261, 2.471], [5.863, 5.324, 4.372], [0.584, 7.318, 1.959], [6.761, 6.418, 10.33], [2.407, 6.76, 3.926], [8.427, 5.003, 4.742], [6.845, 8.519, 5.594], [6.75, 3.387, 0.225], [8.241, 1.678, 8.196], [10.577, 0.726, 1.086], [9.43, 2.661, 6.013], [7.606, 4.996, 1.951], [0.642, 1.762, 7.38], [9.112, 10.365, 5.934], [9.075, 2.539, 1.882], [7.002, 1.418, 1.847], [0.942, 3.189, 0.265], [7.151, 2.852, 3.807], [10.378, 4.566, 8.016], [9.454, 5.119, 10.331], [3.542, 10.327, 0.493], [4.218, 4.0, 6.424], [3.855, 6.59, 9.327], [8.795, 6.851, 6.999], [9.616, 7.376, 9.242], [7.003, 0.222, 4.163], [5.298, 7.9, 7.858], [6.748, 3.118, 6.302], [1.638, 0.84, 9.521], [8.7, 7.393, 4.052], [5.173, 3.011, 2.602], [0.342, 1.28, 3.63], [8.699, 0.113, 10.272], [3.357, 4.969, 1.204], [6.452, 7.275, 2.753], [2.23, 9.731, 2.918], [3.181, 8.49, 6.169], [3.869, 2.567, 0.139], [10.249, 10.234, 8.25], [7.671, 4.719, 8.645], [1.626, 4.001, 5.877], [0.43, 8.65, 4.237], [2.549, 6.295, 7.03]]}}, "structure_relaxed_by_dft": {"cubic_cell_side_angstrom": 10.57, "positions_angstrom": {"Al": [[3.155, 0.441, 2.104], [2.869, 6.152, 0.197], [9.351, 6.334, 5.373], [2.699, 4.652, 7.194], [5.359, 10.198, 0.809], [9.559, 1.03, 7.055], [9.083, 5.738, 8.432], [7.392, 5.881, 3.464], [0.873, 10.347, 4.006], [9.857, 8.024, 2.809], [2.436, 9.13, 10.462], [8.151, 3.391, 5.102], [7.18, 3.192, 7.846], [7.299, 0.235, 8.855], [3.468, 7.634, 7.822], [5.878, 1.432, 3.462], [10.523, 7.261, 0.183], [1.752, 5.052, 4.323], [7.117, 3.221, 2.03], [0.018, 0.005, 9.989], [2.137, 7.881, 2.568], [9.425, 8.455, 7.892], [0.511, 4.506, 9.701], [5.438, 2.343, 10.015], [7.69, 4.824, 10.547], [6.355, 8.945, 7.147], [5.024, 1.453, 6.891], [5.426, 7.16, 9.477], [2.292, 2.417, 9.834], [3.596, 3.511, 2.112], [0.337, 3.303, 6.775]], "Nb": [[1.925, 10.497, 7.482], [1.598, 7.843, 5.629], [0.411, 2.598, 2.184], [7.068, 7.793, 1.132], [8.032, 9.444, 4.634], [5.03, 3.891, 4.851], [8.62, 0.544, 1.505]], "O": [[5.568, 2.554, 8.258], [2.469, 2.057, 2.236], [7.069, 9.665, 1.408], [2.664, 8.979, 8.736], [7.753, 9.133, 8.242], [2.925, 7.767, 0.982], [0.372, 8.206, 6.919], [0.485, 6.154, 5.156], [3.371, 1.005, 7.369], [8.95, 7.663, 1.212], [0.663, 8.982, 10.547], [0.763, 4.167, 3.075], [9.181, 9.754, 2.87], [5.99, 0.641, 10.038], [2.144, 3.8, 8.666], [1.429, 10.325, 5.657], [6.01, 0.073, 7.349], [1.224, 6.074, 10.168], [5.489, 8.499, 0.051], [3.332, 4.205, 3.883], [5.017, 1.838, 5.124], [4.842, 0.292, 2.502], [5.961, 5.368, 4.351], [0.594, 7.241, 1.972], [6.758, 6.387, 10.299], [2.488, 6.885, 3.988], [8.579, 4.996, 4.577], [6.829, 8.422, 5.577], [6.68, 3.367, 0.201], [8.155, 1.637, 8.068], [10.565, 0.744, 1.088], [9.441, 2.645, 5.995], [7.578, 4.979, 1.912], [0.67, 1.643, 7.278], [9.057, 10.297, 5.904], [9.06, 2.579, 1.814], [6.984, 1.419, 1.835], [0.947, 3.15, 0.242], [7.221, 2.782, 3.805], [10.348, 4.507, 7.993], [9.443, 5.079, 10.317], [3.528, 10.318, 0.53], [4.247, 4.252, 6.486], [3.834, 6.483, 9.321], [8.8, 6.798, 6.955], [9.596, 7.311, 9.215], [6.944, 0.169, 4.153], [5.277, 7.796, 7.856], [6.822, 3.514, 6.2], [1.616, 0.77, 9.47], [8.68, 7.374, 4.012], [5.209, 3.036, 2.674], [0.287, 1.361, 3.613], [8.679, 0.164, 10.21], [3.358, 4.957, 1.257], [6.459, 7.297, 2.732], [2.159, 9.746, 2.868], [3.12, 8.754, 6.407], [3.845, 2.528, 0.067], [10.226, 10.171, 8.225], [7.649, 4.663, 8.645], [1.635, 4.04, 5.893], [0.365, 8.631, 4.176], [2.529, 6.404, 6.957]]}}, "run_times": ["melt and quench on the learned potential PET-MAD-S 1.6 (with VASP's single points, to correct its pressure), 6 runs (96 to 102 atoms): 7,277 to 11,031 s each on 4 vCPUs (AMD EPYC).", "r²SCAN+rVV10 relaxation in VASP, 6 runs (96 to 102 atoms): 221 to 695 s each on 16 vCPUs (AMD EPYC, Intel Xeon).", "r²SCAN response to a field in VASP, 4 runs (96 to 102 atoms): 543 to 1,740 s each on 16 vCPUs (AMD EPYC, Intel Xeon).", "r²SCAN+rVV10 force constants in VASP, 4 runs (96 to 102 atoms): 363 to 715 s each on 16 vCPUs (AMD EPYC, Intel Xeon).", "r²SCAN+rVV10 elastic constants in VASP, 6 runs (96 to 102 atoms): 604 to 994 s each on 16 vCPUs (AMD EPYC, Intel Xeon).", "HSE06 levels in VASP, 4 runs (96 to 102 atoms): 122 to 198 s each on 16 vCPUs (AMD EPYC, Intel Xeon).", "r²SCAN optical spectrum in VASP, 4 runs (96 to 102 atoms): 455 to 905 s each on 16 vCPUs (AMD EPYC)."]}